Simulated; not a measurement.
{"material": "amorphous Zr₅₈Al₄₂ oxide", "family": "optical oxide films and glasses", "design": {"base": "Al", "second": "Zr", "second_percent": 58, "third": null, "third_percent": 0, "fourth": null, "fourth_percent": 0}, "nominal_atomic_percent": {"Al": 15.05, "O": 64.16, "Zr": 20.79}, "method": "The learned potential PET-MAD-S 1.6 cooled 6 melts of about 101 atoms (starting temperature 3300 to 4100 K) at 73 to 91 K/ps, with its pressure corrected to DFT's, to 45% of their starting temperature, and then to 300 K in a few ps. r²SCAN+rVV10 then relaxed each glass's atoms and volume at 0 K. Springs kept the hot anions from pairing. So fast a quench leaves more disorder than a real glass has, and the composition may really crystallise or unmix. VASP then calculated the cells in r²SCAN+rVV10 at one k-point, without spin. A cell counts as relaxed if no force is over 0.15 eV/Å. A learned potential proposes how the ions follow a strain or a field, and directions in which it slides are pinned. That can leave one cell's modulus a fifth too high. The moduli are Voigt's averages, an upper bound. Neighbours are counted within 1.32 times the cation's usual distance to its three nearest anions, and their means are over the cations. The mean bond length averages each kind of bond's median. The formation energy is from the elements' crystals and molecules, whose runs had their own cutoff and k-meshes, with no correction. The electrons' responses are plain r²SCAN's. The spectrum is of independent electrons on a finer mesh, with the empty bands raised by HSE06's shift. Tauc's line is fitted where α is 30,000 to 200,000 per cm, and no gap is given where it ends well below the cells' lowest transitions. The index is at 633 nm, from ε∞ in a finite field, with that spectrum's dispersion.", "check_against_measurements": {"summary": "Against measurements on dense films and bulk glasses of oxides and oxynitrides, this method's mean error, and its root-mean-square error in a change, were: density 1% low and 5% (45 cases); Young's modulus 18% low and 21% (29 cases); index 1% high and 3% (34 cases); dielectric constant κ 3% low and 37% (76 cases); Tauc gap 13% low and 23% (31 cases, and 1 with no value). Over amorphous materials of all sorts, they were 1% high and 2% for 50 bond lengths, and 1% high and 13% for 53 coordination numbers. No formation energy or thermal conductivity was compared.", "properties": {"density": {"bar": "met", "least_change_taken_as_resolved": "12%"}, "Young's modulus": {"bar": "missed, with an error in a change of 21% (23% among films), against a bar of 11% and 64% for predicting no change", "least_change_taken_as_resolved": "26%"}, "refractive index": {"bar": "missed, with an error in a change of 4.1% among films, against a bar of 3.5% and 19% for predicting no change", "least_change_taken_as_resolved": "7%"}, "dielectric constant κ": {"bar": "missed, with an error in a change of 37% (45% among films), against a bar of 15% and 90% for predicting no change", "least_change_taken_as_resolved": "57%"}, "Tauc gap": {"bar": "missed, with an error in a change of 23%, against a bar of 9% and 39% for predicting no change", "least_change_taken_as_resolved": "26%"}, "mean bond length": {"bar": "missed, with an error in a change of 2.7% among films, against a bar of 2% and 22% for predicting no change", "least_change_taken_as_resolved": "4%"}, "mean coordination number": {"bar": "missed, with an error in a change of 13% (15% among films), against a bar of 10% and 69% for predicting no change", "least_change_taken_as_resolved": "17%"}}}, "known_limit": "In the comparison with measurements, five of nine films with much La or Zr had a calculated κ of 1.6 to 1.8 times the measured one, though two of LaLuO₃ had a third too little. So a rise in κ that comes from adding either may not be real.", "density_g_per_cm3": {"mean": 4.63, "standard_error": 0.067, "cells": 6}, "youngs_modulus_gpa": {"mean": 144.308, "standard_error": 6.372, "cells": 6}, "refractive_index": {"mean": 2.02, "standard_error": 0.01, "cells": 4}, "static_dielectric_constant": {"mean": 18.49, "standard_error": 0.896, "cells": 4}, "tauc_gap_ev": {"mean": 5.331, "standard_error": 0.019, "cells": 4}, "mean_coordination": {"mean": 5.697, "standard_error": 0.074, "cells": 6}, "mean_bond_length_angstrom": {"mean": 2.023, "standard_error": 0.008, "cells": 6}, "formation_energy_ev_per_atom": {"mean": -3.475, "standard_error": 0.01, "cells": 6}, "reuss_lower_bound_on_youngs_modulus_gpa": 131.755, "neighbours": {"Al": {"O": {"number": 4.598, "median_distance_angstrom": 1.812}}, "O": {"Al": {"number": 1.085, "median_distance_angstrom": 1.812}, "Zr": {"number": 2.1, "median_distance_angstrom": 2.133}}, "Zr": {"O": {"number": 6.5, "median_distance_angstrom": 2.133}}}, "spectrum": {"note": "Near and below the gap it includes the defect states that so fast a quench leaves.", "photon_energy_ev": [4.3, 4.8, 5.3, 5.8, 6.3, 6.8, 7.3, 7.8, 8.3], "epsilon_2": [0.0, 0.0, 0.021, 0.37, 1.394, 2.859, 3.801, 4.363, 4.586]}, "notes_on_the_results": {"remarks": ["HSE06's highest filled and lowest empty levels at Γ, which may be a defect's, lie 5.17, 5.16, 5.39, 5.08 eV apart in the cells. It puts the six levels on each side of the gap 1.17 eV further apart, on average, than r²SCAN does.", "Tauc's line is fitted to the cells' mean r²SCAN spectrum of independent electrons, raised by that much, where α is 30,000 to 200,000 cm⁻¹. α first reaches 10,000 cm⁻¹ at 5.50 eV and 100,000 cm⁻¹ at 6.10 eV.", "The cells' own indices are 2.007, 2.029, 2.000, 2.044, and those cells' mean density is 4.711 g/cm³."]}, "run_times": ["melt and quench on the learned potential PET-MAD-S 1.6 (with VASP's single points, to correct its pressure), 6 runs (98 to 103 atoms): 2,852 to 3,023 s each on 4 vCPUs (Intel Xeon).", "r²SCAN+rVV10 relaxation in VASP, 6 runs (98 to 103 atoms): 255 to 843 s each on 16 vCPUs (AMD EPYC, Intel Xeon).", "r²SCAN response to a field in VASP, 4 runs (98 to 103 atoms): 920 to 1,987 s each on 16 vCPUs (AMD EPYC, Intel Xeon).", "r²SCAN+rVV10 force constants in VASP, 4 runs (98 to 103 atoms): 438 to 1,345 s each on 16 vCPUs (AMD EPYC, Intel Xeon).", "r²SCAN+rVV10 elastic constants in VASP, 6 runs (98 to 103 atoms): 658 to 1,207 s each on 16 vCPUs (AMD EPYC, Intel Xeon).", "HSE06 levels in VASP, 4 runs (98 to 103 atoms): 160 to 249 s each on 16 vCPUs (AMD EPYC, Intel Xeon).", "r²SCAN optical spectrum in VASP, 4 runs (98 to 103 atoms): 467 to 632 s each on 16 vCPUs (AMD EPYC, Intel Xeon)."]}